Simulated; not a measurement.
{"formula": "PbAu2F8", "space_group": "I422", "property": "spin–orbit splittings at the band edges", "method": {"name": "r²SCAN with spin–orbit coupling", "program": "dft", "known_error": "In our tests on 11 semiconductors with no atom heavier than tellurium, r²SCAN's split-off energies were typically 5% under the measured ones (in Carrier and Wei, arXiv:cond-mat/0403409), while its gaps are usually too narrow, and its spin splittings have had only one test against measurement (Sakano et al., arXiv:1205.3005)."}, "notes": ["The bands, and so the gap, were made self-consistent with spin–orbit coupling, with no atom moved.", "Coordinates of k are in the reciprocal axes of the conventional cell.", "The remaining notes are on the crystal's structure and ground state.", "In our tests on compounds of Rh, Ir, Pd, Pt or Au with oxygen or a halogen, the gap in r²SCAN was typically 30 to 50% narrower than HSE06's, which may itself be too wide."], "structure": {"cell": {"a": 5.759, "c": 11.15}, "sites": [["Pb", "2a", 0, 0, 0], ["Au", "4d", 0, 0.5, 0.25], ["F", "16k", 0.1649, 0.326, 0.8719]], "relaxed_in": "r²SCAN", "starting_structure": "a calculated one from the Alexandria database"}, "values": {"r²SCAN_gap_without_the_coupling_eV": 2.36, "r²SCAN_gap_with_the_coupling_eV": 2.25, "valence_top_at": "near k = (0.13, 0.1, 0.98)", "conduction_bottom_at": "near k = (0.02, 0, 0.02)", "valence_spin_splitting_meV": 48, "valence_spin_splitting_coefficient_α_eV_Å": 0.17, "conduction_spin_splitting_meV": 5, "conduction_spin_splitting_coefficient_α_eV_Å": 0.15}, "ground_state": {"method": "r²SCAN", "program": "dft", "energy_above_hull_meV_per_atom": 0, "magnetic_order": "none"}, "notes_on_the_results": {"notes": ["Without the coupling, neither edge is a threefold level that lies clear of the other bands, so no split-off energy is given.", "Spins at the valence edge: the band's two branches lie 48 meV apart. The edge lies 0.178 Å⁻¹ from the zone-boundary point k = (0, 0, 1), where time reversal makes them meet, and 17 meV higher than the band there. Near that point they part by 2αk, with a linear coefficient α of 0.17 eV Å across [0 0 1] and next to nothing along it. The spins point towards the point or away from it, in a radial pattern, one way where k lies along [0 0 1] and the other way where it lies across that. Their component along any one axis makes up at most 49% of their squared length, with each direction of k weighted by its splitting squared. Rashba's pattern makes up 0% of the spins' squared length, with the same weights.", "Spins at the conduction edge: the band's two branches lie 5.2 meV apart. The edge lies 0.026 Å⁻¹ from Γ, where time reversal makes them meet, and 1.3 meV lower than the band there. Near Γ they part by 2αk, with a linear coefficient α of 0.15 eV Å along [0 0 1] and 0.08 across it. The spins keep mostly to one axis, along [0 0 1]. Their component along it makes up 100% of their squared length, with each direction of k weighted by its splitting squared. But the spin–orbit field that splits the branches keeps less to one axis than the spins do, since they follow it more fully along some axes than along others. The field's share, which is the largest α² over the sum of α² along α's three principal axes, is 61%, and counts as the overall share. Rashba's pattern makes up 0% of the spins' squared length, with the same weights."]}, "run_times": {"this_property": ["r²SCAN+SOC single point with band energies (11 atoms, 75 k-points, with a search for the band edges over many further k-points): 15 s on 16 vCPUs (AMD EPYC)."]}}